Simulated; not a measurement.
{"formula": "FePdCu", "space_group": "P2_1/m", "property": "plasma frequency and Fermi velocity", "method": {"name": "r²SCAN", "program": "The DFT code and BoltzTraP2 26.3.1", "known_error": "In our tests on 28 metals, its plasma frequencies missed the measured ones by 13% in the median and were mostly too high, most of all in the magnets Fe and FeSn, at 1.7 and 2.6 times the measured."}, "notes": ["BoltzTraP2 interpolated the bands from 5486 irreducible k-points. The sums over the Fermi surface are at 300 K, without spin–orbit coupling. The plasma frequency is Drude's, unscreened. All electrons are taken to have one mean free path λ, which isn't calculated. Correlations that make electrons heavier are left out.", "These are the figures of the magnetic order that is given, and can change much with that order.", "The remaining notes are on the crystal's structure and ground state.", "r²SCAN puts the magnetic metals Cr, Fe and Co too low in energy beside many of their compounds, so one that has been made can seem unstable, most of all where that element is among its competing phases.", "r²SCAN can give a metal moments that are too large, or that the real one lacks, and can choose the wrong order."], "values": {"plasma_frequency_eV": 5.56, "rms_fermi_velocity_1e5_m_per_s": 5.95, "resistivity_times_mean_free_path_1e-16_ohm_m2": 12.2, "lowest_plasma_frequency_eV": 5.43, "highest_plasma_frequency_eV": 5.81, "resistivity_times_mean_free_path_along_best_axis_1e-16_ohm_m2": 11.5, "resistivity_times_mean_free_path_along_worst_axis_1e-16_ohm_m2": 13.9, "spin_polarisation_of_current_percent": 72}, "structure": {"cell": {"a": 4.498, "b": 4.309, "c": 4.593, "beta": 118.96}, "sites": [["Fe", "2e", 0.0165, 0.25, 0.1762], ["Pd", "2e", 0.6879, 0.25, 0.5045], ["Cu", "2e", 0.3534, 0.25, 0.8513]], "relaxed_in": "r²SCAN", "starting_structure": "a calculated one from the Alexandria database"}, "ground_state": {"method": "r²SCAN", "program": "dft", "energy_above_hull_meV_per_atom": 77, "magnetic_order": "ferromagnetic"}, "notes_on_the_results": {"notes": ["The plasma frequency is 5.81 eV at 9° from c and 5.43 across that direction, with a root mean square of 5.56.", "The resistivity times λ is 11.5 × 10⁻¹⁶ Ω m² along c, 11.5 along b and 13.9 normal to the bc plane, with a harmonic mean of 12.2.", "The mean plasma frequency is 5.15 eV for the majority spin and 2.09 eV for the minority spin, which add in squares. In these sums the two spins have 0.14 and 0.29 states per eV and atom, with root-mean-square velocities of 9.68 and 2.72 × 10⁵ m/s. With one relaxation time, the current's spin polarisation is 72%, in favour of the majority spin."]}, "run_times": {"this_property": ["r²SCAN single point with band energies, 20 runs (6 atoms, 1,188 k-points, spin-polarised): from 20 s (bands at 501 k-points) to 59 s (bands at 320 k-points) on 16 vCPUs (Intel Xeon), summing to 12 min.", "BoltzTraP2, band interpolation and Boltzmann transport, 3 runs (6 atoms, 11 bands): from 19 s (280 irreducible k-points) to 37 s (2,005 irreducible k-points) on 4 vCPUs (Intel Xeon), summing to 82 s.", "BoltzTraP2, band interpolation and Boltzmann transport (6 atoms, 11 bands, 5,486 irreducible k-points): 83 s on 32 vCPUs (Intel Xeon).", "Together these used 4.1 vCPU-hours."]}}